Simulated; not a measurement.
{"film": "amorphous InGaZnO₄", "defect": "one N in place of an O", "series": "N atoms in place of O in amorphous InGaZnO₄, from site to site", "method": "Plane-wave PAW DFT in our DFT code, at the one k-point (¼, ¼, ¼) and at the film's own fixed lattice. r²SCAN found the structures, with the middle of a smooth cutoff at 330 eV in the searches and then at 540 eV. HSE06, DD-PBE0 and HISS are single points at those structures, at 510 eV. DD-PBE0 has 1/ε∞ = 0.276 of exact exchange, by the film's calculated ε∞, and HISS is a double range-separated hybrid. An even number of electrons was relaxed without spin, and then tested for a lower magnetic state in r²SCAN, but not in the hybrids. \"HSE06, relaxed\" is no single point, but has each structure converged again in HSE06. At each charge DFT relaxed starting structures about the site. Where a first round of those gave a form of the wanted sort, with an even number of electrons, a learned potential proposed more. The lowest form of that sort was taken, which needn't be the lowest in the cell. Where hops were searched, it then settled, step by step, into any lower minimum that it reaches with its charge kept, either over less than 0.2 eV or, if that minimum is no hop away, by a way no higher than its lowest hop. The film wasn't annealed about it. At −1 it's the ion N³⁻ at the chosen O's site, or within 2.5 Å of it. At 0 that N has one hole, and at +1 it's bonded to a neighbouring O, wherever the two then lie. A lone N with two holes, or one that is bonded to several O, wasn't searched. A single hole counts as trapped if two atoms have at least 0.45 of its spin in r²SCAN, by Hirshfeld's moments. r²SCAN tends to spread a hole, and to distort the film too little about it. It may find none where a hybrid would, and the hybrids' single points may bind one too weakly. That, or a missed form, would make the correlation energy U too low. A formation energy has the Fermi level at the same method's conduction edge, counts N from ½N₂ and O from ½O₂ at rest, and has Kumagai and Oba's correction for a charge's images. A level (q/q′) is the Fermi level at which those charges' lowest forms tie. Unless they say otherwise, levels are counted from the same method's conduction edge in the perfect cell, with its atoms at rest, so a positive one is in the band. The valence edge is that cell's highest filled level, and a level under it means that the holes would rather be in the band. Two charges' forms may lie at different places, and what is calculated from both then includes the energy of that move. The edges are from a 2×2×2 mesh through Γ. Electrons that spread over more than a quarter of the atoms are the band's, and give no value. Atoms' charges and spins, lengths and harmonic wavenumbers are r²SCAN's, the last with all but the defect's own atoms held. A free energy adds the ideal gases, those atoms' modes and an O₂'s spin states, less the chosen O's three modes for each O of the film that those atoms include or replace, and no other change in the film's vibrations or edges. To see whether the glass itself had relaxed, each of r²SCAN's forms was undone and relaxed, which can miss a gain. A form one hop away wasn't, and may include one. It's the end of a hop that was recorded, and others may end lower. In, Ga and Zn count as bonded to O, F or N within 2.65, 2.35 and 2.5 Å, and to Cl within 0.35 more. Two anions are bonded within 2.1 Å, or 2.3 with Cl. A metal's count of O leaves out an added O₂. Its bond to O is broken or made if it passes that length by 0.15 Å on both sides. Coordinates are in Å from the middle of the defect's anions, or from the O that has most of a lone hole, as are a form's distances to the chosen site and to other forms. The film's change leaves out any atom that is added or taken out, with its bonds.", "film's_making": "The film is modelled by 8 cubic, periodic and stoichiometric cells of 168 atoms, with no surface and no hydrogen of their own. A learned potential cooled each from a melt, at 10 K/ps from 1,900 to 700 K, at no pressure. r²SCAN relaxed the cells to zero pressure, though a cube keeps a shear stress of about 1 GPa, and aged them: it put a vacancy (neutral, and +2) or a proton at each O, or a hydride beside each metal atom, relaxed, undid that and relaxed again, and kept any form that was over 0.04 eV lower with no O–O or metal–metal bond. A wider search can still find lower ones. A sputtered or ALD film isn't made so, and its structure may differ.", "known_errors": "At 30 sites of ten such defects in three compositions, r²SCAN's search was repeated with up to twice the starts and other random shakes. Of their 55 forms, 51 kept their energy within 0.05 eV. The other four differed by 0.3 to 0.5 eV (20 to 35% of r²SCAN's mean gap), two each way, so a search can miss a lower form. In cells four times as large, relaxed again in r²SCAN at the lower cutoff and with no new search, 55 formation energies moved by 0.13 eV, and 39 levels by 0.12 (root mean squares; both about 9% of that gap). Those of charged added O, of two holes and of two trapped electrons moved by up to 0.5. At the same structures, 16 r²SCAN levels differed in VASP by 0.04 eV, and 47 formation energies by 0.08 (root mean squares; 3 and 6% of that gap). From each method's conduction edge, 27 two-electron levels of added O, and of N, F or Cl in an O's place, lay on average 0.60 eV higher in r²SCAN than in the RPA with G₀W₀'s edge, and 0.42 higher in HSE06 (20 and 14% of G₀W₀'s gap). DD-PBE0's and HISS's differed from the RPA's by 2 and 4% of it (root mean squares).", "lab_check": "No energy or level of this defect in an amorphous film was compared with a measurement, so those and their trends with composition are unchecked. In crystals, the enthalpies of making Zn₃N₂, GaN and InN from their metals' oxides and N₂, with O₂ given off, were compared with measured ones, at 298 K and with r²SCAN's harmonic modes. HSE06's were 8% too low (0.39 eV for each N; a root mean square), which misses our bar of 0.2 eV, DD-PBE0's 8%, r²SCAN's 6% and HISS's 3%. HSE06's changes between metals were off by 22% of the measured changes, within our bar of 50%. In crystalline ZnO, the (0/−1) level's depth under the conduction edge was compared with a measured optical threshold. HSE06's was 45% too shallow (0.95 eV), which misses our bar of 0.3 eV, r²SCAN's 72%, DD-PBE0's 30% and HISS's 27%, though a threshold can overstate a level's depth. There HSE06 puts most of the neutral form's hole on N, as is observed. The level's change between oxides is unchecked. HSE06's gap of amorphous InGaZnO₄ is 21% under measured ones, and DD-PBE0's and HISS's are 8 to 9% over.", "cell": {"atoms": "In24 Ga24 Zn24 O96", "side_Å": 12.93, "film's_density_g/cm³": 5.84}, "site": "cell 2, site 136 (GaZn2), an O that was chosen at random, apart from its cell's others", "that_O_in_the_perfect_film": {"its_metals_(and_how_many_O_each_has)": "Ga at 1.83 Å (4 O), Zn at 1.93 Å (4 O), Zn at 1.96 Å (4 O)", "Bader_charge_e": -1.29, "electron's_potential_energy_over_the_mean_at_O_eV": 0.13, "atoms_within_3.5_Å_of_it_xyz": "O 0.00 0.00 0.00; Ga 0.55 -0.22 -1.73; Zn 0.73 -1.44 1.06; Zn -1.72 0.61 0.72; O 1.42 -1.90 -1.74; O -0.40 -2.96 0.06; O 1.98 0.83 -2.27; O -0.70 -0.39 -3.04; O -3.03 -0.86 -0.35; O 0.61 2.61 1.87; O -1.88 0.91 2.60; O 0.61 -1.49 2.95; Zn -2.15 -2.43 -1.00; O -2.95 1.82 -0.26; O 2.73 -1.93 1.01"}, "cell's_gap_eV": {"r²SCAN": 1.43, "HSE06": 2.58, "DD-PBE0": 3.53, "HISS": 3.49, "HSE06, relaxed": 2.64}, "calculated_static_permittivity_in_the_correction": 13.1, "charges": [{"charge": "+1", "starting_structures": "42, of which 3 shared their charge with a band, or had no bond to hold it", "it_is": "N bonded to an O", "bonds": ["O–N at 1.515 Å"], "its_anions": [{"atom": "O", "its_metals_(and_how_many_O_each_has)": "Ga at 1.86 Å (4 O), Zn at 2.34 Å (5 O)", "Bader_charge_e": -0.89}, {"atom": "N", "its_metals_(and_how_many_O_each_has)": "Ga at 1.92 Å (3 O), Zn at 2.02 Å (3 O), Zn at 2.03 Å (3 O)", "Bader_charge_e": -0.87}], "from_the_chosen_site_Å": 0.9, "film's_change": {"furthest_move": "O by 1.95 Å", "move_over_0.5_Å": "6 O, 2 Ga and 2 Zn", "bonds_broken": "5 Ga–O and 3 Zn–O", "bonds_made": "1 In–O, 3 Ga–O and 4 Zn–O"}, "atoms_within_3.5_Å_xyz": "O 0.32 0.67 0.13; N -0.32 -0.67 -0.13; Ga 0.18 -1.10 -1.93; Zn -2.19 -0.45 0.60; Ga -0.57 2.27 0.44; Zn 0.50 -2.19 0.93; Zn 2.44 0.86 -0.84; O 1.82 -0.26 -2.40; O 2.48 -0.32 2.01; O -2.21 0.13 2.43; Ga 2.04 1.51 2.18; O 0.70 2.86 1.68; O -3.26 0.93 -0.43", "its_own_atoms'_wavenumbers_cm⁻¹": [810, 638, 527, 466, 306, 226], "formation_energy_eV": {"r²SCAN": 5.52, "HSE06": 5.78, "DD-PBE0": 6.26, "HISS": 6.54, "HSE06, relaxed": 5.81}, "of_which_the_images'_correction_in_r²SCAN_eV": 0.09, "to_add_for_a_free_energy_eV": {"against": "1 bar of N₂ and 0.2 bar of O₂"}}, {"charge": "0", "starting_structures": "7, of which 1 shared their charge with a band, or had no bond to hold it and 4 spread the hole over many atoms", "its_anions": [{"atom": "N", "its_metals_(and_how_many_O_each_has)": "Ga at 1.89 Å (3 O), Zn at 1.95 Å (3 O), Zn at 1.95 Å (3 O)", "Bader_charge_e": -1.11, "spin": 0.8}], "atoms_with_at_least_0.1_of_the_hole's_spin": [{"atom": "N", "its_metals_(and_how_many_O_each_has)": "Ga at 1.89 Å (3 O), Zn at 1.95 Å (3 O), Zn at 1.95 Å (3 O)", "Bader_charge_e": -1.11, "spin": 0.8, "is_the_defect's_own_atom": true}], "from_the_chosen_site_Å": 0.07, "film's_change": {"furthest_move": "Zn by 0.56 Å", "move_over_0.5_Å": "1 Zn", "bonds_made": "1 Zn–O"}, "atoms_within_3.5_Å_xyz": "N 0.00 0.00 0.00; Ga 0.60 -0.23 -1.78; Zn 0.82 -1.41 1.06; Zn -1.66 0.71 0.74; O -0.30 -2.94 0.02; O 1.45 -1.91 -1.87; O -2.99 -0.86 -0.38; O -0.63 -0.37 -3.10; O 0.68 2.56 1.79; O 2.21 0.62 -2.32; Zn -2.09 -2.42 -1.02; O -1.87 1.01 2.62; O 0.68 -1.48 2.96; O -2.93 1.84 -0.26", "formation_energy_eV": {"r²SCAN": 4.21, "HSE06": 4.35, "DD-PBE0": 4.36, "HISS": 4.44, "HSE06, relaxed": 4.34}}, {"charge": "−1", "starting_structures": "25", "it_is": "a nitride ion", "its_anions": [{"atom": "N", "its_metals_(and_how_many_O_each_has)": "Ga at 1.88 Å (3 O), Zn at 1.96 Å (3 O), Zn at 1.98 Å (2 O), Zn at 2.06 Å (3 O)", "Bader_charge_e": -1.51}], "from_the_chosen_site_Å": 0.64, "film's_change": {"furthest_move": "Zn by 1.15 Å", "move_over_0.5_Å": "4 Zn and 1 O", "bonds_broken": "1 Ga–O and 3 Zn–O", "bonds_made": "2 Zn–O"}, "atoms_within_3.5_Å_xyz": "N 0.00 0.00 0.00; Ga 0.11 -0.82 -1.69; Zn 0.69 -1.35 1.24; Zn -1.72 0.59 0.78; Zn 1.55 1.25 -0.53; O 1.77 -0.01 -2.27; O 0.14 2.21 2.08; O 0.94 -2.49 -1.89; O 2.35 -0.12 2.32; O -1.16 -0.92 -3.00; Ga 1.87 1.66 2.43", "its_own_atoms'_wavenumbers_cm⁻¹": [667, 518, 456], "formation_energy_eV": {"r²SCAN": 3.82, "HSE06": 3.69, "DD-PBE0": 3.33, "HISS": 3.61, "HSE06, relaxed": 3.66}, "of_which_the_images'_correction_in_r²SCAN_eV": 0.14, "to_add_for_a_free_energy_eV": {"against": "1 bar of N₂ and 0.2 bar of O₂", "100 °C": -0.05}}], "between_the_charges'_forms_in_r²SCAN_Å": {"+1 and 0": 0.9, "+1 and −1": 0.4, "0 and −1": 0.7}, "levels_from_the_conduction_edge_eV": {"(+1/−1)": {"r²SCAN": -0.85, "HSE06": -1.05, "DD-PBE0": -1.47, "HISS": -1.46, "HSE06, relaxed": -1.08}, "(+1/0)": {"r²SCAN": -1.31, "HSE06": -1.44, "DD-PBE0": -1.91, "HISS": -2.1, "HSE06, relaxed": -1.47}, "(0/−1)": {"r²SCAN": -0.39, "HSE06": -0.66, "DD-PBE0": -1.03, "HISS": -0.83, "HSE06, relaxed": -0.68}}, "those_levels_over_the_valence_edge_eV": {"(+1/−1)": {"r²SCAN": 0.58, "HSE06": 1.53, "DD-PBE0": 2.06, "HISS": 2.03, "HSE06, relaxed": 1.56}, "(+1/0)": {"r²SCAN": 0.12, "HSE06": 1.14, "DD-PBE0": 1.62, "HISS": 1.4, "HSE06, relaxed": 1.17}, "(0/−1)": {"r²SCAN": 1.04, "HSE06": 1.92, "DD-PBE0": 2.5, "HISS": 2.66, "HSE06, relaxed": 1.95}}, "correlation_energy_U,_the_second_electron's_level_less_the_first's_eV": {"r²SCAN": 0.92, "HSE06": 0.78, "DD-PBE0": 0.88, "HISS": 1.27, "HSE06, relaxed": 0.78}, "stablest_of_these_charges_at_the_conduction_edge,_before_any_hop": {"r²SCAN": "−1", "HSE06": "−1", "DD-PBE0": "−1", "HISS": "−1", "HSE06, relaxed": "−1"}, "those_methods_agree_on_it": true, "formation_energy_of_this_site's_bare_vacancy,_before_any_settling_elsewhere,_by_charge_eV": {"+2": {"r²SCAN": 2.44, "HSE06": 2.8, "DD-PBE0": 3.6, "HISS": 3.8, "HSE06, relaxed": 2.88}, "0": {"r²SCAN": 3.41, "HSE06": 3.41, "DD-PBE0": 3.42, "HISS": 3.7, "HSE06, relaxed": 3.39}}, "energy_of_filling_it_from_½N₂,_with_electrons_at_the_conduction_edge_eV": {"from charge 0 to −1": {"r²SCAN": 0.41, "HSE06": 0.28, "DD-PBE0": -0.09, "HISS": -0.09, "HSE06, relaxed": 0.26}, "from charge +2 to −1": {"r²SCAN": 1.38, "HSE06": 0.89, "DD-PBE0": -0.27, "HISS": -0.19, "HSE06, relaxed": 0.78}}, "notes": ["At charge +1, the film doesn't go back once the defect is undone, but in r²SCAN stays 0.06 eV over where it began."], "note_on_the_runs": "A run of rough relaxations has up to four, with the time of all and the steps of the longest.", "run_times": ["rough r²SCAN relaxations of a search, in our DFT code, 42 runs (168 atoms): 65 to 4,203 s each on 4 vCPUs (AMD EPYC, Intel Xeon).", "relaxations with a learned potential, and not DFT, 2 runs (168 atoms): 7 s each on one shared H100.", "r²SCAN relaxation and single point, in our DFT code, 7 runs (168 atoms): 148 to 737 s each on 8 vCPUs (AMD EPYC, Intel Xeon).", "single points in HSE06, DD-PBE0, HISS, with the search for lower states, in our DFT code, 4 runs (168 atoms): 45 to 94 s each on one H100.", "HSE06 relaxation and single point, in our DFT code, 3 runs (168 atoms): 25 to 55 s each on one H100.", "r²SCAN force constants by finite differences, in our DFT code, 3 runs (168 atoms): 248 to 944 s each on 8 vCPUs (AMD EPYC, Intel Xeon).", "the molecule N₂ in each method, with its modes, in our DFT code (2 atoms): 578 s on 8 vCPUs (Intel Xeon).", "the molecule O₂ in each method, in our DFT code (2 atoms): 231 s on 8 vCPUs (AMD EPYC).", "HSE06 relaxation and single point, in our DFT code (168 atoms): 28 s on one H200.", "single points in r²SCAN, HSE06, DD-PBE0, HISS, with the search for lower states, in our DFT code (168 atoms): 114 s on one H200.", "single points in HSE06, with the search for lower states, in our DFT code (168 atoms): 34 s on one H200."]}